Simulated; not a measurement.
{"formula": "Ag4MnSb2S6", "space_group": "P2_1/c", "property": "relaxed structure and formation energy", "method": {"name": "r²SCAN", "program": "dft", "known_error": "On compounds other than oxides and halides in our tests, it missed measured formation enthalpies by 0.06 eV per atom and volumes by 1.6% on average. Its competing phases and elements may have used one too. Put on one zero, their energies agreed within 0.13 meV per atom in nine of ten, but about one magnetic run in fifty ended in another state."}, "notes": ["The values with spin–orbit coupling rest on a further run, with no atom moved and the spins started along c. All the others leave it out.", "The hull is built from a list of measured and predicted phases of these elements, in the same method. Most of those were relaxed by a learned potential and then loosely by DFT, which in a few left the potential's cell as it was.", "In our tests the cohesive energies of 22 transition metals missed by 0.4 eV per atom on average, and a compound carries its elements' errors in proportion.", "A label such as Ag1 counts that element's sites, in the structure's order.", "Our list of phases has no other structure of this formula, so none was compared.", "r²SCAN can choose the wrong magnetic order, or give one to a crystal that really has none."], "caution": "Some of these results are doubtful; see the notes after them.", "values": {"formation_energy_eV_per_atom": -0.354, "energy_above_hull_meV_per_atom": 17, "cohesive_energy_eV_per_atom": 3.24, "band_gap_eV": 1.44, "gap_is_direct": false, "least_direct_gap_eV": 1.51, "density_g_per_cm3": 5.42, "volume_Å3_per_atom": 21.72, "magnetic_order": "antiferromagnetic", "kind_of_order_is_decided_in_this_method": true, "net_moment_μB_per_formula_unit": 0.0, "formation_energy_with_spin_orbit_eV_per_atom": -0.35, "band_gap_with_spin_orbit_eV": 1.43, "dimensions_of_bonding": 3, "is_polar": false, "nearest_neighbours_Å": {"Ag–S": 2.4, "Sb–S": 2.45, "Mn–S": 2.58}, "neighbours": {"Ag1": "4 S at 2.59 to 2.73 Å and 2 Ag at 3.09 and 3.13 Å [AgS₄, with angles of 85 to 135°]", "Ag2": "4 S (2 at 2.40 to 2.43 and 2 at 3.29 to 3.40 Å, the nearest two 161° apart) and 3 Ag (1 at 3.09, 1 at 3.13 and 1 at 3.26 Å) [AgS₄, with angles of 74 to 161°; 1 more S at 3.91 Å]", "Mn": "6 S (2 at 2.58, 2 at 2.61 and 2 at 2.63 Å) [MnS₆ octahedron, angles 87 to 93°]", "Sb": "3 S (1 at 2.45, 1 at 2.47 and 1 at 2.48 Å) [SbS₃ trigonal pyramid]", "S1": "1 Sb at 2.47 Å, 1 Mn at 2.58 Å and 3 Ag (1 at 2.59, 1 at 2.69 and 1 at 3.29 Å)", "S2": "4 Ag (1 at 2.40, 1 at 2.73 and 2 at 3.40 to 3.47 Å), 1 Sb at 2.45 Å and 1 Mn at 2.61 Å", "S3": "2 Ag at 2.43 and 2.60 Å, 1 Sb at 2.48 Å and 1 Mn at 2.63 Å"}, "shortest_distances_of_other_pairs_Å": {"Ag–Sb": 3.44, "Ag–Mn": 3.76, "Mn–Sb": 3.96}, "lowest_mixture_of_other_formulas": [{"formula": "Ag3SbS3", "space_group": "P2_1/c", "share_of_atoms": 0.538, "formation_energy_eV_per_atom": -0.218, "structure_is_from": "the Materials Project"}, {"formula": "AgSbS2", "space_group": "C2/c", "share_of_atoms": 0.308, "formation_energy_eV_per_atom": -0.264, "structure_is_from": "the Materials Project"}, {"formula": "MnS", "space_group": "F-43m", "share_of_atoms": 0.154, "formation_energy_eV_per_atom": -1.12, "structure_is_from": "the Materials Project"}], "energy_above_that_mixture_meV_per_atom": 17}, "measured": ["Measured at 300 K: a = 6.663 Å, b = 8.111 Å, c = 12.079 Å and β = 120.80° (Bindi and Evain, American Mineralogist, 2007; COD 9010237). The relaxed volume is 0.7% larger. In the measured cell, the relaxed fractional coordinates put the farthest atom 0.37 Å from its measured place. One Ag atom's 3 nearest S in the measured crystal lie at a mean of 2.59 Å, and in the relaxed one the same atoms lie at a mean of 2.70 Å. Either the calculation or the measurement may be at fault, since published coordinates are often much less sure than the cell.", "Measured: density 5.51 g/cm³ (samsonite, single crystal, microbalance).", "Measured: density 5.51 g/cm³ (samsonite, directly measured on mineral).", "Measured: volume 21.16 Å³/atom (diffraction).", "Measured: volume 21.57 Å³/atom (300 K, diffraction).", "Measured: volume 21.34 Å³/atom (100 K, diffraction)."], "structure": {"cell": {"a": 6.667, "b": 8.03, "c": 12.294, "beta": 120.91}, "sites": [["Ag", "4e", 0.2491, 0.2009, 0.3198], ["Ag", "4e", 0.2595, 0.5336, 0.022], ["Mn", "2a", 0, 0, 0], ["Sb", "4e", 0.3436, 0.6548, 0.3116], ["S", "4e", 0.101, 0.592, 0.7236], ["S", "4e", 0.2591, 0.2374, 0.6039], ["S", "4e", 0.3463, 0.6747, 0.514]], "relaxed_in": "r²SCAN", "before_relaxation": {"source": "a measured one from the Crystallography Open Database", "space_group": "P2_1/c", "cell": {"a": 6.663, "b": 8.111, "c": 12.079, "beta": 120.8}, "sites": [["Ag", "4e", 0.2357, 0.2438, 0.308], ["Ag", "4e", 0.2388, 0.534, 0.0014], ["Mn", "2a", 0, 0, 0], ["Sb", "4e", 0.3544, 0.6645, 0.316], ["S", "4e", 0.1248, 0.5787, 0.736], ["S", "4e", 0.248, 0.231, 0.5917], ["S", "4e", 0.3486, 0.6735, 0.5179]]}}, "notes_on_the_results": {"notes": ["DFT reaches this structure both by itself and after a learned potential has taken the relaxation's first steps. No distortion of lower symmetry was looked for, except any that an order of spins or orbitals brings, so the crystal may be unstable against one.", "Through its 4 S, Ag1 shares edges with 1 Ag and 1 Mn, and corners with 5 Ag (Ag–S–Ag 62 to 138°), 2 Mn and 4 Sb. Through its 4 S, Ag2 shares edges with 2 Ag, 1 Mn and 1 Sb, and corners with 3 Ag (Ag–S–Ag 62 to 125°), 2 Mn and 2 Sb. Through its 6 S, Mn shares edges with 4 Ag, and corners with 8 Ag and 6 Sb. Through its 3 S, Sb shares an edge with 1 Ag, and corners with 6 Ag and 3 Mn.", "The formation energy is relative to fcc Ag, antiferromagnetic δ-Mn (lower in r²SCAN than its usual form), rhombohedral Sb and orthorhombic S₈.", "The MnS in the mixture lies 45 meV per atom below its usual form, which is in space group Fm-3m (COD 9008675).", "The relaxed crystal is itself among the listed phases, one from the Materials Project, and the Materials Project or the COD lists a sample in its space group.", "The band gap is indirect, from a point near k = (0.24, 0.4, −0.21) to a point near k = (0.3, 0.24, 0.04). At their nearest, the two edges' k-points lie 0.23 Å⁻¹ apart. The least direct gap lies at a point near k = (0.26, 0.33, −0.04). Here k is in the reciprocal axes of the conventional cell.", "Without a U, the gap in r²SCAN of a compound with moments on an open d shell can be several times too narrow."]}, "run_times": {"relaxation_and_ground_state": ["The learned potential PET-OMat, first guess at the structure, which DFT may not use (26 atoms): 10 s on 4 vCPUs (AMD EPYC).", "r²SCAN single point, 13 runs (spin-polarised): from 10 s (26 atoms, 24 k-points, light settings) to 30 s (26 atoms, 72 k-points) on 16 vCPUs (AMD EPYC), summing to 3.9 min.", "r²SCAN relaxation, 2 runs (26 atoms, spin-polarised): 18 s (12 k-points, 6 steps) and 33 s (24 k-points, 7 steps) on 16 vCPUs (AMD EPYC).", "r²SCAN single point with band energies, 4 runs (26 atoms, spin-polarised): from 19 s (12 k-points, bands at 19 k-points) to 71 s (72 k-points, bands at 81 k-points) on 16 vCPUs (AMD EPYC), summing to 3.2 min.", "r²SCAN+SOC single point with band energies (26 atoms, 12 k-points, bands at 19 k-points): 4.4 min on 16 vCPUs (AMD EPYC).", "Together these used 3.3 vCPU-hours."]}}